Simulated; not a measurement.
{"title": "On CuI(110), one Cu atom takes 1 CH₃ in exchange for the surface's halide", "sort": "ligand exchange", "process": "A model of a step in thermal atomic layer etching. Materials and reagents are varied systematically, so this pair needn't be a known or workable etch.", "surface": "CuI(110). The reacting atom is one of the top Cu atoms, chosen for its low coordination. It starts with 3 I as neighbours, of which no I is terminal.", "notation": "Each energy is that of its equation's right side less the left, so it's negative where energy is released. What isn't in square brackets is a gas.", "series": [{"series": "On chlorides, heavier halides and chlorinated surfaces, a metal atom takes 1 CH₃ in exchange for the surface's halide", "what_changes": "the surface", "here": "CuI(110)"}, {"series": "On the (110) face of a copper(I) halide, a metal atom takes 1 CH₃ in exchange for the surface's halide", "what_changes": "the compound", "here": "CuI"}, {"series": "On CuI(110), one Cu atom takes 1 of an anionic ligand in exchange for the surface's halide", "what_changes": "the ligand", "here": "CH₃"}, {"series": "On chlorides, heavier halides and chlorinated surfaces, a metal atom takes as many CH₃ as its valence", "what_changes": "the surface", "here": "CuI(110)"}], "method": {"slab": "The slab was cut from the crystal, at r²SCAN+rVV10's lattice, as a stoichiometric and nonpolar one whose ending the learned potential PET-MAD chose. Both its sides were relaxed in r²SCAN+rVV10 before its lowest atoms were held. For this record DFT relaxed all but the 12 held atoms of the slab's 48 (Cu₂₄I₂₄), in a periodic cell of 12.68 by 12.68 Å at 71° (1.52 nm²) that is 27.5 Å high.", "dft": "Plane-wave PAW DFT in our DFT code, with a cutoff of 570 eV (around which the plane waves fade out), a 2×2 mesh of k-points shifted from Γ by 0.5 and 0.5 of a step, Gaussian smearing of 0.02 eV and a dipole correction. Each gas is one molecule in a box, at the same cutoff. Structures were converged on r²SCAN+rVV10's own forces, to 0.03 eV/Å unless a doubt says otherwise, by our optimiser, in which a learned potential only chooses the next point. Each energy is then a single point with a search for lower electronic states, magnetic ones included. The values in HSE06-D3(BJ), rev-vdW-DF2, RPBE and ωB97M-V are such single points on r²SCAN+rVV10's structures, and not those methods' own minima or saddles. RPBE has no dispersion term, so can put a state that dispersion binds, as it does a large adsorbed molecule, far too high.", "search": "Each changed surface was searched with the potential PET-MAD-S 1.6, learned from r²SCAN without spin, with D3(BJ) added, in 192 to 624 relaxations from random starts, short hot dynamics, ligands placed anew and hops of anions. Only forms in which every ligand is whole and bonded to the reacting atom, and no other metal atom has moved by over 1.6 Å, were counted. Those counts include a deeper search, from new starts and with more moves of anions, for the surface without its Cu atom and 1 I. The vacancy was also searched without the limit on moves. Molecules' shapes and spins were searched with the learned potential OrbMol-v2. DFT relaxed the lowest one or few of each, and its own lowest is given. A lower form may exist.", "crystal": "The bulk crystal is CuI in the space group F-43m, relaxed in r²SCAN+rVV10, with a 6×6×6 mesh of k-points."}, "known_errors": ["This sort missed our check against the temperatures at which chlorosilanes and TiCl₄ begin to etch fluoride powders, which tests only an order. Over 17 cases, the energy of an atom's whole removal from one flat face in r²SCAN+rVV10 put 28 of 38 like pairs (74%) in the measured order, where the mark was 75% and chance gives 50%. Those cases rest on seven slabs, and no other ligand or sort of surface was tested.", "A search with twice the effort and another seed led DFT to a form of one of the changed surfaces over 0.1 eV lower in 11 of 46 repeated cases (by up to 1.33 eV). Those repeats were made without any deeper search. On halides, slabs with 1.5 to 2.1 times the atoms changed 12 cases' energies by 0.076 eV on average (2.1% of their mean size), and by at most 0.22. VASP, on the same structures and where it found the same total moments, changed 26 cases' energies by 0.035 eV on average (1.3% of their mean size), and by at most 0.18. A finer k-mesh changed 24 cases' energies by 0.007 eV on average (0.2% of their mean size), and by at most 0.08.", "With two or more ligands on the atom, one search alone can miss a far lower form. ", "Molecules and crystals passed our check of the changes between like cases, against measured or tabulated enthalpies, which include the vibrations that these energies lack. r²SCAN+rVV10's mean errors, with their shares of the enthalpies' mean size, were 0.17 eV (5%) for 19 sublimations of halides, 0.10 eV (9%) for 13 gaseous dimers and adducts, 0.31 eV (33%) for 9 gas reactions that each exchange two to four F for Cl (half of it from InF₃ alone) and 0.33 eV (35%) for 4 reactions that form gaseous acetylacetonates. In the first two groups its values mostly lie above the enthalpies. On r²SCAN+rVV10's structures the four shares were 4, 8, 50 and 52% in HSE06-D3(BJ); 11, 10, 39 and 46% in rev-vdW-DF2; 43, 42, 41 and 53% in RPBE; 4, 5, 35 and 24% in ωB97M-V.", "Energies are electronic ones, extrapolated to no smearing, with no zero-point, thermal or entropy terms and no spin–orbit coupling. They hold for this slab and coverage, and the slab's size wasn't varied for this case.", "These are differences between minima. No barrier was calculated, nor any decomposition of the ligands, and each gas is the one written molecule, though some would condense or form larger ones."], "doubts": ["Some of these results are doubtful; see the notes after them."], "values": [{"quantity": "energy to take up the last ligand from its acid", "definition": "[the starting surface] + CH₄ → [the surface with 1 CH₃ on its Cu atom and 1 I fewer] + HI", "eV": {"r²SCAN+rVV10": 2.6, "HSE06-D3(BJ)": 3.88, "rev-vdW-DF2": 2.61, "RPBE": 2.59, "ωB97M-V": 3.65}, "agreement": "The 4 methods with dispersion agree on the sign, and span 1.28 eV, or 49% of r²SCAN+rVV10's value. RPBE, without dispersion, has the same sign as r²SCAN+rVV10."}, {"quantity": "energy for the atom to leave with its ligands", "definition": "[the surface with 1 CH₃ on its Cu atom and 1 I fewer] → [the surface without its Cu atom and 1 I] + Cu(CH₃)", "eV": {"r²SCAN+rVV10": 2.97, "HSE06-D3(BJ)": 2.53, "rev-vdW-DF2": 2.21, "RPBE": 0.88, "ωB97M-V": 2.29}, "agreement": "The 4 methods with dispersion agree on the sign, and span 0.76 eV, or 26% of r²SCAN+rVV10's value. RPBE, without dispersion, has the same sign as r²SCAN+rVV10."}, {"quantity": "energy for the atom to leave as its plain halide", "definition": "[the starting surface] → [the surface without its Cu atom and 1 I] + CuI", "eV": {"r²SCAN+rVV10": 3.74, "HSE06-D3(BJ)": 4.42, "rev-vdW-DF2": 3.17, "RPBE": 1.77, "ωB97M-V": 3.94}, "agreement": "The 4 methods with dispersion agree on the sign, and span 1.25 eV, or 33% of r²SCAN+rVV10's value. RPBE, without dispersion, has the same sign as r²SCAN+rVV10."}, {"quantity": "energy of the whole removal from this site", "definition": "[the starting surface] + CH₄ → [the surface without its Cu atom and 1 I] + Cu(CH₃) + HI", "eV": {"r²SCAN+rVV10": 5.57, "HSE06-D3(BJ)": 6.41, "rev-vdW-DF2": 4.81, "RPBE": 3.48, "ωB97M-V": 5.94}, "agreement": "The 4 methods with dispersion agree on the sign, and span 1.60 eV, or 29% of r²SCAN+rVV10's value. RPBE, without dispersion, has the same sign as r²SCAN+rVV10."}, {"quantity": "energy of the vacancy's healing", "definition": "[the surface without its Cu atom and 1 I] → [the surface without its Cu atom and 1 I, with its other metal atoms free to change sites]", "eV": {"HSE06-D3(BJ)": -0.4, "rev-vdW-DF2": -0.82, "RPBE": -0.42, "ωB97M-V": -0.46}}, {"quantity": "energy of the whole removal from the bulk crystal", "definition": "[one Cu atom's share of the bulk crystal] + CH₄ → Cu(CH₃) + HI", "eV": {"r²SCAN+rVV10": 4.54, "HSE06-D3(BJ)": 4.8, "rev-vdW-DF2": 3.94, "RPBE": 3.12, "ωB97M-V": 4.46}, "agreement": "The 4 methods with dispersion agree on the sign, and span 0.86 eV, or 19% of r²SCAN+rVV10's value. RPBE, without dispersion, has the same sign as r²SCAN+rVV10."}], "notes": ["With 1 CH₃, the Cu atom has moved 2.5 Å from its site.", "The energies of leaving and removal are to the vacancy at the atom's own site. Adding the energy of healing gives them once its neighbours have moved."], "states": {"about": "All of these are r²SCAN+rVV10's, unless a key names another method. An atom's number is its place in the cell, and a bonded neighbour is any atom within about 1.3 times the sum of the covalent radii. A slab's gap and edges are those of the whole thin slab at its k-points, surface states and underside included, so they aren't the material's own. Those points omit Γ, so they can overstate even the slab's gap, and serve only to compare states. Where a molecule has no bound empty level, its LUMO is a state of its box. The dipole is the whole cell's, and is positive where its positive end is on top. Numbers differ from state to state. Positions are those of the reacting atom, its ligands and their bonded neighbours, or of the atoms around a vacancy, with the vacuum along +z.", "each": [{"state": "the starting surface", "formula": "Cu₂₄I₂₄", "bonded_neighbours_Å": {"Cu16": "I42 2.52, I38 2.52, I35 2.53"}, "bonds_that_tie_it_to_the_surface_Å": {"Cu16": [2.52, 2.52, 2.53]}, "bader_charges_e": {"Cu16": 0.36}, "gap_eV": {"r²SCAN+rVV10": 2.58, "HSE06-D3(BJ)": 3.56}, "band_edges_from_the_vacuum_eV": {"r²SCAN+rVV10": {"highest_filled": -5.01, "lowest_empty": -2.44}, "HSE06-D3(BJ)": {"highest_filled": -5.78, "lowest_empty": -2.23}}, "dipole_e_Å": 0.01, "positions_Å": "Cu16 4.21 -0.46 11.79; I35 4.22 1.65 10.40; I38 6.33 -1.45 12.74; I42 2.10 -1.45 12.74"}, {"state": "the surface with 1 CH₃ on its Cu atom and 1 I fewer", "formula": "Cu₂₄CH₃I₂₃", "other_starts_relaxed_by_dft_lie_higher_by_eV": [0.0, 0.02, 0.07], "bonded_neighbours_Å": {"Cu16": "C48 2.21, I41 2.60, I30 2.91, I32 2.95"}, "bonds_that_tie_it_to_the_surface_Å": {"Cu16": [2.6, 2.91, 2.95]}, "ligands'_bonds_to_metal_atoms_Å": ["CH₃: C48–Cu15 2.06, C48–Cu16 2.21, C48–Cu17 2.24"], "rise_from_its_starting_place_Å": -1.24, "bader_charges_e": {"Cu16": 0.36, "C48": -0.43, "sum over the ligands": -0.33}, "gap_eV": {"r²SCAN+rVV10": 1.54, "HSE06-D3(BJ)": 2.47}, "band_edges_from_the_vacuum_eV": {"r²SCAN+rVV10": {"highest_filled": -5.24, "lowest_empty": -3.7}, "HSE06-D3(BJ)": {"highest_filled": -6.0, "lowest_empty": -3.54}}, "dipole_e_Å": -0.11, "positions_Å": "Cu15 3.52 1.09 8.47; Cu16 2.31 0.48 10.55; Cu17 2.31 2.78 9.83; I30 2.26 -1.37 8.30; I32 -0.31 1.83 10.39; I41 2.30 -1.15 12.59; C48 4.17 1.64 10.34; H49 4.43 2.70 10.49; H50 4.23 1.15 11.32; H51 5.02 1.21 9.77"}, {"state": "CH₄", "formula": "CH₄", "bonded_neighbours_Å": {"H1": "C2 1.09"}, "bader_charges_e": {"H1": -0.01, "C2": 0.02}}, {"state": "HI", "formula": "HI", "bonded_neighbours_Å": {"H1": "I2 1.61"}, "bader_charges_e": {"H1": -0.06, "I2": 0.06}}, {"state": "the surface without its Cu atom and 1 I", "formula": "Cu₂₃I₂₃", "bonded_neighbours_Å": {"I40": "Cu23 2.47, Cu20 2.51", "I36": "Cu21 2.45, Cu11 2.51", "Cu15": "I43 2.51, I28 2.51, I29 2.52", "Cu21": "I36 2.45, I37 2.48", "I33": "Cu17 2.53, Cu2 2.56, Cu8 2.58", "Cu16": "I38 2.52, I30 2.53, I32 2.54", "Cu17": "I33 2.53, I39 2.55, I25 2.56", "Cu2": "I45 2.55, I33 2.56, I24 2.67, I29 2.69"}, "gap_eV": {"r²SCAN+rVV10": 1.85, "HSE06-D3(BJ)": 2.79}, "dipole_e_Å": -0.33, "positions_Å": "Cu2 8.48 0.34 8.25; Cu15 4.23 -0.35 7.65; Cu16 1.41 3.63 10.55; Cu17 7.30 3.72 10.51; Cu21 8.50 -1.51 11.91; I33 8.38 1.44 10.55; I36 6.22 -1.36 12.77; I40 2.30 -1.13 12.64"}, {"state": "Cu(CH₃)", "formula": "CuCH₃", "bonded_neighbours_Å": {"Cu1": "C2 1.85"}, "bader_charges_e": {"Cu1": 0.2, "C2": -0.22}, "homo_lumo_gap_eV": {"r²SCAN+rVV10": 2.91, "HSE06-D3(BJ)": 3.79}, "positions_Å": "Cu1 7.74 8.53 6.84; C2 8.09 8.15 8.62; H3 8.48 7.14 8.69; H4 8.81 8.87 8.99; H5 7.15 8.23 9.18"}, {"state": "CuI", "formula": "CuI", "bonded_neighbours_Å": {"Cu1": "I2 2.32"}, "bader_charges_e": {"Cu1": 0.34, "I2": -0.34}}, {"state": "the surface without its Cu atom and 1 I, with its other metal atoms free to change sites", "formula": "Cu₂₃I₂₃", "other_starts_relaxed_by_dft_lie_higher_by_eV": [0.08, 0.12], "bonded_neighbours_Å": {"I34": "Cu16 2.56, Cu17 2.57, Cu15 2.60", "I40": "Cu20 2.50, Cu23 2.51", "Cu11": "I30 2.54, I32 2.55, I28 2.56", "Cu17": "I26 2.56, I34 2.57, I39 2.59", "Cu16": "I34 2.56, I33 2.57, I38 2.59", "Cu15": "I34 2.60, I43 2.65, I26 2.94, I33 2.95", "Cu5": "I46 2.56, I28 2.57, I27 2.61", "Cu12": "I37 2.53, I24 2.55, I35 2.67"}, "gap_eV": {"r²SCAN+rVV10": 1.45, "HSE06-D3(BJ)": 2.37}, "dipole_e_Å": -0.17}]}, "notes_on_the_results": {"doubts": ["In the surface with 1 CH₃ on its Cu atom and 1 I fewer two Cu atoms are only 2.41 Å apart, against 3.34 at the start, so they may have bonded.", "In the surface without its Cu atom and 1 I two Cu atoms are only 2.52 Å apart, against 3.34 at the start, so they may have bonded.", "Against the bulk crystal the vacancy costs 1.03 eV in r²SCAN+rVV10 but 1.61 in HSE06-D3(BJ), so its form may be peculiar to the former."]}, "run_times": ["r²SCAN+rVV10 relaxation in our DFT code, with the learned potential PET-MAD choosing the steps, 9 runs (46 to 51 atoms): 52 to 203 s each on 16 vCPUs (AMD EPYC, Intel Xeon).", "r²SCAN+rVV10 single point in our DFT code, with a search for lower electronic states, 9 runs (46 to 51 atoms): 168 to 521 s each on 16 vCPUs (AMD EPYC, Intel Xeon Platinum 8488C).", "search for low forms with the learned potential PET-MAD and D3(BJ), 5 runs (46 to 51 atoms): 577 to 1,329 s each on 16 vCPUs (AMD EPYC, Intel Xeon).", "search for low forms with the learned potential PET-MAD and D3(BJ) (48 atoms): 972 s on 32 vCPUs (AMD EPYC).", "rev-vdW-DF2 single point in our DFT code, with a search for lower electronic states, 4 runs (46 to 51 atoms): 75 to 209 s each on 16 vCPUs (AMD EPYC, Intel Xeon 6975P-C).", "RPBE single point in our DFT code, with a search for lower electronic states, 4 runs (46 to 51 atoms): 69 to 245 s each on 16 vCPUs (AMD EPYC, Intel Xeon Platinum 8488C).", "HSE06-D3(BJ) single point in our DFT code, with a search for lower electronic states, 2 runs (46 to 48 atoms): 32 to 35 s each on one H200.", "ωB97M-V single point in our DFT code, with a search for lower electronic states, 3 runs (46 to 48 atoms): 91 to 99 s each on one H200.", "HSE06-D3(BJ) single point in our DFT code, with a search for lower electronic states, 2 runs (46 to 51 atoms): 32 to 36 s each on one H100.", "ωB97M-V single point in our DFT code, with a search for lower electronic states (51 atoms): 118 s on one H100.", "search for a molecule's low forms with the learned potential OrbMol-v2, 4 runs (2 to 5 atoms): 9 to 17 s each on 8 vCPUs (AMD EPYC).", "r²SCAN+rVV10 relaxation of a molecule in our DFT code, with the learned potential OrbMol-v2 choosing the steps, 4 runs (2 to 5 atoms): 12 to 37 s each on 16 vCPUs (AMD EPYC).", "r²SCAN+rVV10 single point of a molecule in our DFT code, with a search for lower electronic states, 4 runs (2 to 5 atoms): 34 to 129 s each on 8 vCPUs (AMD EPYC).", "rev-vdW-DF2 single point of a molecule in our DFT code, with a search for lower electronic states, 4 runs (2 to 5 atoms): 19 to 36 s each on 8 vCPUs (AMD EPYC).", "RPBE single point of a molecule in our DFT code, with a search for lower electronic states, 4 runs (2 to 5 atoms): 11 to 23 s each on 8 vCPUs (AMD EPYC).", "HSE06-D3(BJ) single point of a molecule in our DFT code, with a search for lower electronic states, 4 runs (2 to 5 atoms): 21 to 53 s each on 8 vCPUs (AMD EPYC).", "ωB97M-V single point of a molecule in our DFT code, with a search for lower electronic states, 3 runs (2 to 5 atoms): 72 to 99 s each on 8 vCPUs (AMD EPYC).", "a run of our DFT code that needed more memory (5 atoms): 94 s on 8 vCPUs (AMD EPYC).", "ωB97M-V single point of a molecule in our DFT code, with a search for lower electronic states (5 atoms): 14 s on one H200.", "r²SCAN+rVV10 single point of the bulk crystal in our DFT code, with a search for lower electronic states (2 atoms): 5 s on 16 vCPUs (AMD EPYC).", "rev-vdW-DF2 single point of the bulk crystal in our DFT code, with a search for lower electronic states (2 atoms): 4 s on 16 vCPUs (AMD EPYC).", "RPBE single point of the bulk crystal in our DFT code, with a search for lower electronic states (2 atoms): 4 s on 16 vCPUs (AMD EPYC).", "HSE06-D3(BJ) single point of the bulk crystal in our DFT code, with a search for lower electronic states (2 atoms): 12 s on one H200.", "ωB97M-V single point of the bulk crystal in our DFT code, with a search for lower electronic states (2 atoms): 19 s on one H200."]}